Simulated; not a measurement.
{"formula": "Sc8CN3", "space_group": "R-3m", "property": "plasma frequency and Fermi velocity", "method": {"name": "r²SCAN", "program": "The DFT code and BoltzTraP2 26.3.1", "known_error": "In our tests on 28 metals, its plasma frequencies missed the measured ones by 13% in the median and were mostly too high, most of all in the magnets Fe and FeSn, at 1.7 and 2.6 times the measured."}, "notes": ["BoltzTraP2 interpolated the bands from 116 irreducible k-points. The sums over the Fermi surface are at 300 K, without spin–orbit coupling. The plasma frequency is Drude's, unscreened. All electrons are taken to have one mean free path λ, which isn't calculated. Correlations that make electrons heavier are left out."], "values": {"plasma_frequency_eV": 3.32, "rms_fermi_velocity_1e5_m_per_s": 3.47, "resistivity_times_mean_free_path_1e-16_ohm_m2": 15.6, "lowest_plasma_frequency_eV": 1.81, "highest_plasma_frequency_eV": 3.86, "resistivity_times_mean_free_path_along_best_axis_1e-16_ohm_m2": 11.5, "resistivity_times_mean_free_path_along_worst_axis_1e-16_ohm_m2": 54.4}, "structure": {"cell": {"a": 6.489, "c": 16.127}, "sites": [["Sc", "6c", 0, 0, 0.2579], ["Sc", "18h", 0.1657, 0.8343, 0.5906], ["C", "3a", 0, 0, 0], ["N", "9e", 0.5, 0, 0]], "relaxed_in": "r²SCAN", "starting_structure": "a calculated one from the Alexandria database"}, "ground_state": {"method": "r²SCAN", "program": "dft", "energy_above_hull_meV_per_atom": 25, "magnetic_order": "none"}, "notes_on_the_results": {"notes": ["The plasma frequency is 3.86 eV in the ab plane and 1.81 along c, with a root mean square of 3.32. On their own k-mesh, these sums have 0.57 states per eV and atom at the Fermi level.", "The resistivity times λ is 11.5 × 10⁻¹⁶ Ω m² in the ab plane and 54.4 along c, with a harmonic mean of 15.6."]}, "run_times": {"this_property": ["r²SCAN single point with band energies (12 atoms, 6×6×6 k-mesh, bands at 44 k-points): 15 s on 4 vCPUs (AMD EPYC).", "r²SCAN single point with band energies, 2 runs (12 atoms, 6×6×6 k-mesh): 9 s (bands at 116 k-points) and 16 s (bands at 320 k-points) on 16 vCPUs (AMD EPYC).", "BoltzTraP2, band interpolation and Boltzmann transport, 2 runs (12 atoms, 6 bands): 3 s (44 irreducible k-points) and 3 s (116 irreducible k-points) on 4 vCPUs (Intel Xeon).", "Together these used 8.1 vCPU-minutes."]}}